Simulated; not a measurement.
{"formula": "Ba2Cu2TeSF2", "space_group": "P4mm", "property": "large polarons", "method": {"name": "r²SCAN, by Fröhlich's model and Feynman's solution of it, from the band masses, the Born charges and the vibrations at Γ", "program": "dft", "known_error": "In our tests on six simple semiconductors and halides, the electrons' coupling lay within 20% of the value that follows from measurements in five (listed by Devreese, arXiv:cond-mat/0004497) and was half of it in CuCl (whose measured phonon we took from memory), and holes, edges of d or f bands and compounds of Pb, Bi or Po weren't tested."}, "notes": ["Spin–orbit coupling is left out. Where an edge is made of the levels of Te, other than s levels, it can change that carrier's mass severalfold, and the other values change with the mass.", "Masses are in electron masses, at the polar phonons' energy from each band edge, and α is the Fröhlich coupling. The model leaves out short-range forces, which can trap a carrier whatever its α.", "The remaining notes are on the crystal's structure and ground state.", "r²SCAN puts Cu's and Ag's filled d levels too high, so such a compound's gap is typically 0.6 to 1.1 eV too narrow, and can close."], "caution": "Some of these results are doubtful; see the notes after them.", "values": {"electron_frohlich_coupling": null, "electron_polaron_binding_meV": null, "electron_polaron_mass_m_e": null, "hole_frohlich_coupling": null, "hole_polaron_binding_meV": null, "hole_polaron_mass_m_e": null, "mean_longitudinal_polar_phonon_meV": null}, "structure": {"cell": {"a": 4.242, "c": 9.36}, "sites": [["Ba", "1a", 0, 0, 0], ["Ba", "1b", 0.5, 0.5, 0.3331], ["Cu", "2c", 0.5, 0, 0.7016], ["Te", "1a", 0, 0, 0.5314], ["S", "1b", 0.5, 0.5, 0.8347], ["F", "2c", 0.5, 0, 0.1684]], "relaxed_in": "r²SCAN", "starting_structure": "a calculated one from the Open Quantum Materials Database"}, "ground_state": {"method": "r²SCAN", "program": "dft", "energy_above_hull_meV_per_atom": 20, "magnetic_order": "none"}, "notes_on_the_results": {"notes": ["A vibration at Γ is imaginary, at 31i cm⁻¹, so the crystal would distort. That vibration's kinetic energy is 84% Cu and 10% Te.", "ε∞ is 5.59. What follows is for the undistorted crystal, and leaves out any vibration that stays imaginary with the long wave's own field. By the others, 1/ε∞ − 1/ε₀, as a mean over directions, is 0.107. The longitudinal polar modes that screen most lie between 17 and 42 meV. Of all this, only ε∞ counts as a value.", "Electrons, at Γ: the conductivity mass is 0.42, and α uses ⟨√m⟩² = 0.46. Summed over the polar modes, α is 1.65, and with a mean phonon of 29 meV the length √(ħ/2mω) is 16.8 Å. The polaron is bound by 49.2 meV, and its mass is 0.59. With the band's anisotropy, the coupling is taken to add to the polaron's mass as α = 1.82 would in a round band. By direction and band, the masses run from about 0.30 to 1.4 or more, so one mass stands for them only roughly. None of these numbers for the electrons counts as a value, since the crystal would distort.", "Holes, at Γ: their bands are flat in some direction, so they have no mass, and the model doesn't apply."]}, "run_times": {"this_property": ["r²SCAN DFPT Γ-point phonons, permittivity and Born charges with their ground state (8 atoms, 100 k-points, further k-points of its own for the field's response): 30 s on 16 vCPUs (AMD EPYC).", "r²SCAN DFPT Γ-point phonons with their ground state (8 atoms, 384 k-points): 48 s on 16 vCPUs (AMD EPYC).", "r²SCAN single point with band energies (8 atoms, 64 k-points, bands at 49 k-points): 16 s on 4 vCPUs (AMD EPYC).", "Together these used 22 vCPU-minutes."]}}